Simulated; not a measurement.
{"formula": "BaBePH", "space_group": "P3m1", "property": "spin–orbit splittings at the band edges", "method": {"name": "r²SCAN with spin–orbit coupling", "program": "dft", "known_error": "In our tests on 11 semiconductors with no atom heavier than tellurium, r²SCAN's split-off energies were typically 5% under the measured ones (in Carrier and Wei, arXiv:cond-mat/0403409), while its gaps are usually too narrow, and its spin splittings have had only one test against measurement (Sakano et al., arXiv:1205.3005)."}, "notes": ["The bands, and so the gap, were made self-consistent with spin–orbit coupling, with no atom moved.", "Coordinates of k are in the reciprocal axes of the conventional cell.", "The remaining notes are on the crystal's structure and ground state.", "The gap in r²SCAN is typically 20 to 30% too narrow, by our tests."], "structure": {"cell": {"a": 4.021, "c": 4.975}, "sites": [["Ba", "1a", 0, 0, 0], ["Be", "1b", "1/3", "2/3", 0.4498], ["P", "1c", "2/3", "1/3", 0.5261], ["H", "1b", "1/3", "2/3", 0.1585]], "relaxed_in": "r²SCAN", "starting_structure": "a calculated one, made by putting other elements into a structure from the Materials Project or the Crystallography Open Database and relaxing it with the learned potential PET-OMat"}, "values": {"r²SCAN_gap_without_the_coupling_eV": 1.74, "r²SCAN_gap_with_the_coupling_eV": 1.73, "valence_top_at": "near k = (0, 0.03, 0.49)", "conduction_bottom_at": "near k = (0.49, 0, 0.02)", "valence_spin_splitting_meV": 18, "conduction_spin_splitting_meV": 3, "conduction_spin_splitting_coefficient_α_eV_Å": 0.09}, "ground_state": {"method": "r²SCAN", "program": "dft", "energy_above_hull_meV_per_atom": 0, "magnetic_order": "none"}, "notes_on_the_results": {"notes": ["Without the coupling, neither edge is a threefold level that lies clear of the other bands, so no split-off energy is given.", "Spins at the valence edge: the band's two branches lie 18 meV apart. The edge lies 0.053 Å⁻¹ from A, where time reversal makes them meet, and 13 meV higher than the band there. The mean of the two branches is higher at the edge too, and without the coupling the edge already lies 0.05 Å⁻¹ from A. So it has been moved by something besides the splitting, and no linear coefficient describes it. Close to A the band's branches part by 2αk, with α of 0.23 eV Å across [0 0 1] and next to nothing along it, which doesn't count as the edge's.", "Spins at the conduction edge: the band's two branches lie 3.3 meV apart. The edge lies 0.025 Å⁻¹ from M, where time reversal makes them meet, and 1.0 meV lower than the band there. Near M they part by 2αk, with a linear coefficient α of 0.09 eV Å along [0 1 0], 0.07 roughly along [1 0 −3], and next to nothing at right angles to both. The spins mix Rashba's pattern with Dresselhaus's. Their component along any one axis makes up at most 64% of their squared length, with each direction of k weighted by its splitting squared. The points that are equivalent to it, or nearly, have other axes, and over them all the share is 48%. Rashba's pattern makes up 73% of the spins' squared length, with the same weights."]}, "run_times": {"this_property": ["r²SCAN+SOC single point with band energies (4 atoms, 144 k-points, with a search for the band edges over many further k-points): 9 s on 4 vCPUs (AMD EPYC)."]}}